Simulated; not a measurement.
{"formula": "Pd8AuZn2", "space_group": "C2/m", "property": "electric field gradients and quadrupole couplings", "method": {"name": "r²SCAN", "program": "our DFT code", "known_error": "These runs use's own PAW data, which differ from the ground state's."}, "notes": ["The gradients are for atoms at rest. Vzz is the tensor's principal value of largest size. A coupling is the size of eQVzz/h, for the isotope's tabulated quadrupole moment Q (Stone, IAEA, INDC(NDS)-0833, 2021). A site's number counts its element's sites in the structure's order.", "Spin–orbit coupling is left out, which can move the gradients at and beside Au. In our tests it moved some heavy elements' by next to nothing, and Bi's in Bi₂Se₃ by over half."], "caution": "Some of these results are doubtful; see the notes after them.", "structure": {"cell": {"a": 13.821, "b": 3.958, "c": 6.288, "beta": 108.24}, "sites": [["Pd", "4i", 0.1, 0, 0.4655], ["Pd", "4i", 0.1822, 0, 0.9177], ["Pd", "4i", 0.3536, 0, 0.7939], ["Pd", "4i", 0.4531, 0, 0.2737], ["Au", "2a", 0, 0, 0], ["Zn", "4i", 0.2756, 0, 0.3527]], "relaxed_in": "r²SCAN", "starting_structure": "a calculated one from the Alexandria database"}, "values": {"sites": {"Pd1": {"Vzz_1e21_V_per_m2": 2.05, "asymmetry": 0.81, "isotope": "105Pd", "quadrupole_coupling_size_MHz": 32.6, "highest_NQR_line_MHz": 8.91}, "Pd2": {"Vzz_1e21_V_per_m2": -2.13, "asymmetry": 0.41, "isotope": "105Pd", "quadrupole_coupling_size_MHz": 33.9, "highest_NQR_line_MHz": 9.87}, "Pd3": {"Vzz_1e21_V_per_m2": -1.97, "asymmetry": 0.86, "isotope": "105Pd", "quadrupole_coupling_size_MHz": 31.4, "highest_NQR_line_MHz": 8.5}, "Pd4": {"Vzz_1e21_V_per_m2": -1.56, "asymmetry": 0.63, "isotope": "105Pd", "quadrupole_coupling_size_MHz": 24.9, "highest_NQR_line_MHz": 7.01}, "Au": {"Vzz_1e21_V_per_m2": 2.61, "asymmetry": 0.52, "Vzz_axis": "along b", "isotope": "197Au", "quadrupole_coupling_size_MHz": 34.5, "highest_NQR_line_MHz": 18.0}, "Zn": {"Vzz_1e21_V_per_m2": -1.31, "asymmetry": 0.78, "isotope": "67Zn", "quadrupole_coupling_size_MHz": 3.87, "highest_NQR_line_MHz": 1.06}}}, "ground_state": {"method": "r²SCAN", "program": "our DFT code", "energy_above_hull_meV_per_atom": 4, "magnetic_order": "none"}, "notes_on_the_results": {"notes": ["At Au, a coarser mesh of k-points changes the gradient by 5%.", "By Löwdin's projections in our DFT code, Au's d orbitals hold 9.72 electrons, and dxy + dx²−y² − (dxz + dyz)/2 − dz² is −0.01, with z along the axis of Vzz. These counts move charge from anions to cations, so they compare only between sites with like neighbours, and to about 0.03 electron. A positive imbalance makes Vzz more positive, but uneven p orbitals, which aren't counted, often outweigh it.", "The gradient at Pd1, Pd2, Pd3 and Pd4 is what is left of large parts that cancel. In our repeats of gradients over 0.3 × 10²¹ V/m² that passed our other checks, our DFT code's and VASP's sizes differed by over a quarter at 3 of 36 sites of Pd.", "The gradient at Au is less sure than the known error says. Those of linear gold(I) were 11 to 38% too small, and those of square-planar gold(III) up to 1.9 mm/s off, most of all where the measured one is near zero.", "At Pd1, Pd2, Pd3, Pd4 and Zn, a coarser mesh of k-points may change the gradient by up to a quarter, or by 0.04 × 10²¹ V/m² where it is small.", "Where the asymmetry is near 1, Vzz's sign and axis say little."]}, "run_times": {"this_property": ["Our DFT code, r²SCAN single point with electric field gradients (11 atoms, 1,250 k-points): 21 s on 16 vCPUs (Intel Xeon).", "Our DFT code, r²SCAN single point with electric field gradients on a coarser k-mesh as a check (11 atoms, 600 k-points): 89 s on 4 vCPUs (Intel Xeon).", "Our DFT code, r²SCAN single point (11 atoms, 600 k-points): 26 s on 16 vCPUs (AMD EPYC).", "Together these used 18 vCPU-minutes."]}}